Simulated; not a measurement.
{"formula": "Rb2Li2GeO4", "space_group": "P-1", "property": "infrared spectrum", "method": {"name": "r²SCAN, from the harmonic vibrations at Γ and the Born charges", "program": "dft", "known_error": "In our tests of r²SCAN on 200 measured infrared and Raman lines of 41 crystals, half of the frequencies were within 1.6% and nine in ten within 7%, soft ones worst, but no intensity was compared with a measurement."}, "notes": ["By symmetry, the optical modes are 27Ag, seen in Raman spectra alone; and 24Au, seen in infrared spectra alone.", "Only a few kinds of bond are examined in naming a mode's motion, so it may also stretch others.", "The lines are at their harmonic, transverse frequencies. Stability away from Γ wasn't calculated. Intensities are areas, averaged over directions and for a mole of the formula as it's written. A relative one has the largest as 100, and is null where symmetry forbids the line. Only the main shares of the kinetic energy are given.", "The remaining notes are on the crystal's structure and ground state.", "The gap in r²SCAN is typically 20 to 30% too narrow, by our tests."], "caution": "Some of these results are doubtful; see the notes after them.", "structure": {"cell": {"a": 5.596, "b": 5.727, "c": 8.802, "alpha": 83.55, "beta": 74.19, "gamma": 85.35}, "sites": [["Rb", "2i", 0.0275, 0.1505, 0.2695], ["Rb", "2i", 0.2867, 0.7236, 0.0217], ["Li", "2i", 0.195, 0.5898, 0.4203], ["Li", "2i", 0.4273, 0.1836, 0.4392], ["Ge", "2i", 0.3556, 0.3148, 0.7235], ["O", "2i", 0.1327, 0.3595, 0.6103], ["O", "2i", 0.2285, 0.2015, 0.9179], ["O", "2i", 0.401, 0.8673, 0.3916], ["O", "2i", 0.4874, 0.4284, 0.2779]], "relaxed_in": "r²SCAN", "starting_structure": "a calculated one from the Materials Project"}, "values": {"infrared_active_lines": 24, "strongest_line_cm-1": 646, "its_intensity_km_per_mol": 590, "total_intensity_km_per_mol": 3622, "highest_polar_longitudinal_frequency_cm-1": 793, "lines": [{"frequency_cm-1": 59, "symmetry": "Ag", "relative_intensity": null, "raman_active": true, "kinetic_energy": "Rb 97%"}, {"frequency_cm-1": 64, "symmetry": "Ag", "relative_intensity": null, "raman_active": true, "kinetic_energy": "Rb 90%"}, {"frequency_cm-1": 64, "symmetry": "Au", "relative_intensity": 4, "raman_active": false, "kinetic_energy": "Rb 88%"}, {"frequency_cm-1": 74, "symmetry": "Ag", "relative_intensity": null, "raman_active": true, "kinetic_energy": "Rb 99%"}, {"frequency_cm-1": 76, "symmetry": "Au", "relative_intensity": 8, "raman_active": false, "kinetic_energy": "Rb 69%, O 16%"}, {"frequency_cm-1": 80, "symmetry": "Ag", "relative_intensity": null, "raman_active": true, "kinetic_energy": "Rb 95%"}, {"frequency_cm-1": 85, "symmetry": "Au", "relative_intensity": 4, "raman_active": false, "kinetic_energy": "Rb 79%"}, {"frequency_cm-1": 96, "symmetry": "Ag", "relative_intensity": null, "raman_active": true, "kinetic_energy": "Rb 71%, Ge 16%"}, {"frequency_cm-1": 98, "symmetry": "Au", "relative_intensity": 9, "raman_active": false, "kinetic_energy": "Rb 65%, O 18%"}, {"frequency_cm-1": 105, "symmetry": "Au", "relative_intensity": 11, "raman_active": false, "kinetic_energy": "Rb 50%, O 24%, Ge 21%"}, {"frequency_cm-1": 111, "symmetry": "Ag", "relative_intensity": null, "raman_active": true, "kinetic_energy": "Ge 36%, Rb 33%, O 30%", "motion": "shifts GeO₄ groups"}, {"frequency_cm-1": 118, "symmetry": "Ag", "relative_intensity": null, "raman_active": true, "kinetic_energy": "O 42%, Ge 29%, Rb 27%"}, {"frequency_cm-1": 120, "symmetry": "Au", "relative_intensity": 7, "raman_active": false, "kinetic_energy": "Rb 70%, O 18%"}, {"frequency_cm-1": 141, "symmetry": "Ag", "relative_intensity": null, "raman_active": true, "kinetic_energy": "Rb 66%, O 21%"}, {"frequency_cm-1": 151, "symmetry": "Ag", "relative_intensity": null, "raman_active": true, "kinetic_energy": "Ge 55%, O 32%", "motion": "shifts GeO₄ groups"}, {"frequency_cm-1": 176, "symmetry": "Au", "relative_intensity": 1, "raman_active": false, "kinetic_energy": "O 86%", "motion": "turns GeO₄ groups"}, {"frequency_cm-1": 184, "symmetry": "Ag", "relative_intensity": null, "raman_active": true, "kinetic_energy": "O 81%", "motion": "turns GeO₄ groups"}, {"frequency_cm-1": 196, "symmetry": "Ag", "relative_intensity": null, "raman_active": true, "kinetic_energy": "O 90%", "motion": "turns GeO₄ groups"}, {"frequency_cm-1": 197, "symmetry": "Au", "relative_intensity": 2, "raman_active": false, "kinetic_energy": "O 92%", "motion": "turns GeO₄ groups"}, {"frequency_cm-1": 213, "symmetry": "Au", "relative_intensity": 5, "raman_active": false, "kinetic_energy": "O 89%", "motion": "turns GeO₄ groups"}, {"frequency_cm-1": 231, "symmetry": "Ag", "relative_intensity": null, "raman_active": true, "kinetic_energy": "O 75%, Ge 19%", "motion": "turns GeO₄ groups"}, {"frequency_cm-1": 294, "symmetry": "Ag", "relative_intensity": null, "raman_active": true, "kinetic_energy": "O 66%, Li 27%", "motion": "bends GeO₄ groups"}, {"frequency_cm-1": 298, "symmetry": "Ag", "relative_intensity": null, "raman_active": true, "kinetic_energy": "O 61%, Li 34%", "motion": "bends GeO₄ groups"}, {"frequency_cm-1": 298, "symmetry": "Au", "relative_intensity": 8, "raman_active": false, "kinetic_energy": "Li 61%, O 24%"}, {"frequency_cm-1": 302, "symmetry": "Au", "relative_intensity": 23, "raman_active": false, "kinetic_energy": "O 57%, Li 23%, Ge 19%", "motion": "bends GeO₄ groups"}, {"frequency_cm-1": 322, "symmetry": "Au", "relative_intensity": 19, "raman_active": false, "kinetic_energy": "O 80%", "motion": "bends GeO₄ groups"}, {"frequency_cm-1": 325, "symmetry": "Ag", "relative_intensity": null, "raman_active": true, "kinetic_energy": "O 70%, Li 18%", "motion": "bends GeO₄ groups"}, {"frequency_cm-1": 345, "symmetry": "Ag", "relative_intensity": null, "raman_active": true, "kinetic_energy": "O 64%, Li 25%", "motion": "bends GeO₄ groups"}, {"frequency_cm-1": 353, "symmetry": "Au", "relative_intensity": 16, "raman_active": false, "kinetic_energy": "O 56%, Li 22%, Ge 22%", "motion": "bends GeO₄ groups"}, {"frequency_cm-1": 361, "symmetry": "Au", "relative_intensity": 21, "raman_active": false, "kinetic_energy": "O 76%", "motion": "bends GeO₄ groups"}, {"frequency_cm-1": 372, "symmetry": "Ag", "relative_intensity": null, "raman_active": true, "kinetic_energy": "Li 87%"}, {"frequency_cm-1": 388, "symmetry": "Au", "relative_intensity": 32, "raman_active": false, "kinetic_energy": "O 58%, Li 38%"}, {"frequency_cm-1": 405, "symmetry": "Ag", "relative_intensity": null, "raman_active": true, "kinetic_energy": "Li 77%, O 22%"}, {"frequency_cm-1": 418, "symmetry": "Ag", "relative_intensity": null, "raman_active": true, "kinetic_energy": "O 80%", "motion": "bends GeO₄ groups"}, {"frequency_cm-1": 425, "symmetry": "Au", "relative_intensity": 13, "raman_active": false, "kinetic_energy": "Li 68%, O 29%"}, {"frequency_cm-1": 434, "symmetry": "Ag", "relative_intensity": null, "raman_active": true, "kinetic_energy": "Li 48%, O 48%"}, {"frequency_cm-1": 466, "symmetry": "Au", "relative_intensity": 52, "raman_active": false, "kinetic_energy": "Li 76%, O 23%"}, {"frequency_cm-1": 478, "symmetry": "Ag", "relative_intensity": null, "raman_active": true, "kinetic_energy": "Li 64%, O 32%"}, {"frequency_cm-1": 494, "symmetry": "Au", "relative_intensity": 22, "raman_active": false, "kinetic_energy": "Li 86%"}, {"frequency_cm-1": 523, "symmetry": "Au", "relative_intensity": 16, "raman_active": false, "kinetic_energy": "Li 79%, O 16%"}, {"frequency_cm-1": 559, "symmetry": "Au", "relative_intensity": 68, "raman_active": false, "kinetic_energy": "Li 80%, O 17%"}, {"frequency_cm-1": 576, "symmetry": "Ag", "relative_intensity": null, "raman_active": true, "kinetic_energy": "Li 93%"}, {"frequency_cm-1": 613, "symmetry": "Ag", "relative_intensity": null, "raman_active": true, "kinetic_energy": "Li 83%"}, {"frequency_cm-1": 646, "symmetry": "Au", "relative_intensity": 100, "raman_active": false, "kinetic_energy": "O 81%, Ge 15%", "motion": "stretches Ge–O antisymmetrically"}, {"frequency_cm-1": 661, "symmetry": "Ag", "relative_intensity": null, "raman_active": true, "kinetic_energy": "O 78%, Ge 17%", "motion": "stretches Ge–O antisymmetrically"}, {"frequency_cm-1": 694, "symmetry": "Au", "relative_intensity": 90, "raman_active": false, "kinetic_energy": "O 83%, Ge 15%", "motion": "stretches Ge–O antisymmetrically"}, {"frequency_cm-1": 709, "symmetry": "Ag", "relative_intensity": null, "raman_active": true, "kinetic_energy": "O 79%", "motion": "stretches Ge–O antisymmetrically"}, {"frequency_cm-1": 725, "symmetry": "Au", "relative_intensity": 70, "raman_active": false, "kinetic_energy": "O 83%", "motion": "stretches Ge–O"}, {"frequency_cm-1": 735, "symmetry": "Ag", "relative_intensity": null, "raman_active": true, "kinetic_energy": "O 96%", "motion": "stretches Ge–O"}, {"frequency_cm-1": 759, "symmetry": "Au", "relative_intensity": 12, "raman_active": false, "kinetic_energy": "O 88%", "motion": "stretches Ge–O"}, {"frequency_cm-1": 766, "symmetry": "Ag", "relative_intensity": null, "raman_active": true, "kinetic_energy": "O 80%, Ge 20%", "motion": "stretches Ge–O antisymmetrically"}]}, "ground_state": {"method": "r²SCAN", "program": "dft", "energy_above_hull_meV_per_atom": 0, "magnetic_order": "none"}, "notes_on_the_results": {"notes": ["The second strongest line, at 694 cm⁻¹, is 90% as strong as the strongest, so a small error could make them change places.", "The Born charges, as means over directions and each element's atoms, are 1.23 for Rb, 0.97 for Li, 2.70 for Ge and −1.77 for O. A line's dipole needn't follow from the mean Born charges, since their principal values run from −2.44 to −1.41 for O."]}, "run_times": {"this_property": ["r²SCAN DFPT Γ-point phonons, permittivity and Born charges with their ground state (18 atoms, 36 k-points, further k-points of its own for the field's response): 2.2 min on 4 vCPUs (Intel Xeon 6975P-C)."]}}